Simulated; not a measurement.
{"formula": "InGaVF6", "space_group": "P312", "property": "surface energy and band edges", "of": {"face": "(1 1 -2 0)", "termination": "F, with F at 0.21 Å, F at 0.41 Å and InGaV at 1.10 Å beneath it as cut"}, "method": {"name": "r²SCAN+U (U = 1 eV on V) on a slab, with HSE06 for the band edges that are marked so", "program": "dft", "known_error": "Magnets with a gap are untested, and on ten faces of other crystals ionisation energies were on average 0.8 eV too low in r²SCAN and 0.4 eV off in HSE06, and up to 1.7 and 1.1 too low. No slab in those tests had a U."}, "notes": ["The slab was started in the crystal's magnetic order, and no other was tried at the face.", "The moments are sizes, for each element's outermost atoms, however deep those lie. Each is within a sphere whose radius is about 0.4 of its atom's shortest bond, so a change in that bond at the face changes the value by that alone.", "The cut breaks 3.6 Ga–F (1.90 Å), 3.6 In–F (2.75 Å) and 3.6 V–F (2.09 Å) bonds per nm², for the two new faces together.", "With a U, the d or f electrons at a face may have several states, and no other was sought.", "The slab is bare and stoichiometric. A learned potential (PET-OMat) chose its cut and starting positions, from which r²SCAN+U relaxed it, with its middle held. A reconstruction may have been missed.", "The remaining notes are on the crystal's structure and ground state.", "In our tests on five chlorides and bromides, the gap in r²SCAN with a U was up to 1.5 eV too narrow. We have tested no fluoride, whose gap may be several eV too narrow.", "r²SCAN+U can choose the wrong magnetic order, or give one to a crystal that really has none."], "caution": "Some of these results are doubtful; see the notes after them.", "structure": {"cell": {"a": 5.356, "c": 5.915}, "sites": [["In", "1a", 0, 0, 0], ["Ga", "1d", "1/3", "2/3", 0.5], ["V", "1f", "2/3", "1/3", 0.5], ["F", "6l", 0.0262, 0.384, 0.3212]], "relaxed_in": "r²SCAN+U (U = 1 eV on V)", "starting_structure": "a calculated one from the Alexandria database", "slab": {"atoms": 108, "thickness_A": 16.1, "surface_cell": {"a": 9.28, "b": 11.83, "gamma": 90.0}}}, "values": {"surface_energy_J_per_m2": 0.51, "ionisation_energy_eV": 4.72, "electron_affinity_eV": 2.5, "ionisation_energy_hse06_eV": 5.34, "electron_affinity_hse06_eV": 2.15, "gap_at_face_eV": 2.22, "tensile_surface_stress_averaged_over_directions_N_per_m": 0.1, "outer_atoms_move_out_from_slab_middle_A": {"F": -0.24}, "moment_within_spheres_of_topmost_atoms_μB": {"V": 2.19}, "their_moment_within_spheres_in_the_crystal_μB": {"V": 2.29}}, "ground_state": {"method": "r²SCAN+U", "program": "dft", "energy_above_hull_meV_per_atom": 40, "magnetic_order": "antiferromagnetic", "kind_of_order_is_decided_in_this_method": false}, "notes_on_the_results": {"notes": ["Another cut of this face, which the learned potential puts about as low or lower, wasn't calculated to the end or failed a check.", "The remaining notes are on the crystal's structure and ground state.", "The magnetic order is undecided, since the lowest states are too close to rank with confidence.", "The gap depends on the order: in r²SCAN+U and on the same k-points, another state, with a net moment of 3.0 μB per formula unit, has a gap that is 0.07 eV narrower."]}, "run_times": {"this_property": ["The learned potential PET-OMat, first guess at the structure, which DFT may not use (18 atoms): 7 s on 4 vCPUs (Intel Xeon).", "The learned potential PET-OMat, screening and relaxations of candidate slabs, 7 runs: from 9 s (at most 96 atoms) to 4.2 min (at most 200 atoms, 1 face) on 16 vCPUs, summing to 18 min.", "r²SCAN+U relaxation in a fixed cell, 8 runs (spin-polarised, cell with vacuum): from 40 s (36 atoms, 6 k-points, 5 steps) to 17 min (216 atoms, 2 k-points, 14 steps) on 16 vCPUs (AMD EPYC), summing to 40 min.", "r²SCAN+U single point, 25 runs (spin-polarised): from 11 s (18 atoms, 54 k-points) to 29 min (216 atoms, 3 k-points, cell with vacuum) on 16 vCPUs (AMD EPYC), summing to 1.7 h.", "r²SCAN+U single point, 2 runs (18 atoms, spin-polarised): 34 s (48 k-points) and 36 s (40 k-points) on 4 vCPUs (AMD EPYC).", "r²SCAN+U single point, 3 runs (spin-polarised, cell with vacuum): from 27 min (144 atoms, 30 k-points) to 93 min (216 atoms, 18 k-points) on 32 vCPUs, summing to 2.8 h.", "r²SCAN+U single point with band energies, 4 runs (spin-polarised, cell with vacuum): from 88 s (54 atoms, 12 k-points, bands at 18 k-points) to 15 min (216 atoms, 3 k-points, bands at 9 k-points) on 16 vCPUs (AMD EPYC), summing to 29 min.", "r²SCAN+U single point with band energies (18 atoms, 30 k-points, bands at 1 k-point, spin-polarised): 23 s on 4 vCPUs (AMD EPYC).", "HSE06 single point with band energies (18 atoms, 30 k-points, bands at 3 k-points, spin-polarised): 75 s on 16 vCPUs (AMD EPYC).", "HSE06 single point, 3 runs (spin-polarised, cell with vacuum): from 1.9 min (36 atoms, 6 k-points) to 12 min (72 atoms, 4 k-points) on 16 vCPUs (AMD EPYC), summing to 21 min.", "Together these used 147 vCPU-hours.", "These runs were for 9 cuts of its faces together."]}}